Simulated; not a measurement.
{"formula": "AgCu2AsS4", "space_group": "I-42m", "property": "point defect", "of": {"defect": "Cu on Ag's site"}, "method": {"name": "HSE06 supercell at one k-point, with the atoms held where r²SCAN left them after a search in PBEsol, and corrected for its size", "program": "VASP 6.6.1, with our DFT code for the band gap and the permittivities, and pydefect 0.10.1 for the correction", "known_error": "This sort of defect wasn't checked systematically, but donors' levels deeper than 0.1 eV were 0.3 eV from measured ones on average, and anion vacancies' 0.5 eV."}, "notes": ["Charges from +2 to −2 were calculated, in a supercell of 48 atoms whose images lie 10.1 Å apart. There, at one mean-value k-point, away from Γ, VASP relaxed 13 defect structures with PBEsol, and then, with r²SCAN, the best at each charge that the defect held. A relaxation stops, often at its first step in the second functional, once it is predicted to gain under 4 meV more in the first or 8 meV in the second, and that gain is counted. One that runs out of steps may have up to 50 meV left. The size correction (after Kumagai and Oba) uses a static permittivity of 12.1 to 13.4 by axis, from our DFT code's perturbation theory with r²SCAN. That functional gives this crystal a direct gap of only 0.41 eV, so the permittivity is a rough one, from a coarse k-mesh that avoids the points of high symmetry.", "VASP then ran HSE06 on one of the defect's structures and on the perfect cell, with the atoms held. Those are the states that were stable in r²SCAN or might become so, with any other spin that lay lowest in PBEsol but that neither of the two could hold, and the hybrid hasn't tested any other charge. The valence-band top is the perfect cell's highest level, moved by r²SCAN's step from its k-point to the true top, and the gap of 1.2 eV is HSE06's by our DFT code.", "Where Cu has a partly filled d or f shell, its levels are less sure, since its structures and spins come from semilocal functionals, and a hybrid too can misplace such a shell.", "An electron that might trap itself beside it wasn't sought. Only the nearest neighbours are listed, so longer bonds may be left out.", "The remaining notes are on the crystal's structure and ground state.", "r²SCAN puts Cu's and Ag's filled d levels too high, so such a compound's gap is typically 0.6 to 1.1 eV too narrow, and can close."], "structure": {"cell": {"a": 5.53, "c": 10.172}, "sites": [["Ag", "2a", 0, 0, 0], ["Cu", "4d", 0, 0.5, 0.25], ["As", "2b", 0, 0, 0.5], ["S", "8i", 0.2265, 0.2265, 0.3661]], "relaxed_in": "r²SCAN", "starting_structure": "a calculated one from the Alexandria database"}, "values": {"host_band_gap_eV": 1.2, "stable_charges": [0], "transition_levels": []}, "ground_state": {"method": "r²SCAN", "program": "our DFT code", "energy_above_hull_meV_per_atom": 21, "magnetic_order": "none"}, "notes_on_the_results": {"notes": ["The defect is neutral at every Fermi level, with no level found in the gap. No positive state was found to be stable in the gap. No negative state was found to be stable in the gap.", "Counting from the valence-band top, the study from r²SCAN's energies, in the same gap, has no level in the gap.", "At a charge of 0, it has 4 S at 2.35 Å, where Ag had 4 S at 2.54 Å."]}, "run_times": {"this_property": ["Our DFT code, r²SCAN single point (8 atoms, 75 k-points): 4 s on 4 vCPUs (AMD EPYC 9R45).", "Our DFT code, HSE06 single point with band energies (8 atoms, 5×5×5 k-mesh, bands at 1 k-point): 59 s on 16 vCPUs (AMD EPYC).", "Our DFT code, r²SCAN single point with band energies (8 atoms, 147 k-points, bands at 4 k-points): 10 s on 4 vCPUs (AMD EPYC).", "Our DFT code, r²SCAN DFPT permittivity and Born charges with their ground state (8 atoms, 75 k-points): 13 min on 4 vCPUs (Intel Xeon Platinum 8488C).", "Our DFT code, r²SCAN DFPT Γ-point phonons with their ground state (8 atoms, 75 k-points): 22 min on 4 vCPUs (Intel Xeon 6975P-C).", "pydefect, finite-size charge corrections, 11 runs: 2 to 3 s each on 4 vCPUs, summing to 26 s.", "Its runs, timed or not, include those on the perfect crystal, and the semilocal search for the defect's structures."]}}